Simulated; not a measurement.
{"formula": "BaAl2Si2", "space_group": "I4/mmm", "property": "electron–phonon coupling and superconductivity", "method": {"name": "Harmonic phonons and their coupling to the electrons by linear response in r²SCAN, without spin–orbit coupling, and then the isotropic Eliashberg equations, with an assumed μ* of 0.13, the conventional value (arXiv:cond-mat/9604124), which we take at the phonons' root mean square energy", "program": "dft", "known_error": "In our tests on 39 superconductors it gave 0.3 to 5.5 times the measured transition temperature, and typically 1.3 times, on 20 its λ was typically 1.5 times the value inferred from experiment, and a few metals that hardly superconduct, or don't, got transitions of up to 12 K."}, "notes": ["The mesh of phonons stands for a supercell 12 Å wide. The electrons' smearing of 0.4 eV, with which the phonons were calculated, can hide a weak charge-density wave. For the sums over the Fermi surface, the phonons and their coupling were interpolated onto a much denser mesh.", "A transition temperature of zero means that none was found down to 0.1 K.", "The remaining notes are on the crystal's structure and ground state.", "A real form can lie above another if it is made at high pressure or temperature. DFT can also misrank two forms, as r²SCAN puts rutile above anatase, and hcp Co above bcc."], "structure": {"cell": {"a": 4.15, "c": 13.359}, "sites": [["Ba", "2a", 0, 0, 0], ["Al", "4d", 0, 0.5, 0.25], ["Si", "4e", 0, 0, 0.3596]], "relaxed_in": "r²SCAN", "starting_structure": "a calculated one from the Materials Project"}, "values": {"electron_phonon_coupling_lambda": 0.25, "lambda_by_the_element_that_moves": {"Ba": 0.07, "Al": 0.08, "Si": 0.1}, "three_lowest_branches_share_of_lambda_percent": 30, "most_strongly_coupled_share_of_the_zone_that_gives_half_of_lambda_percent": 18, "superconducting_temperature_K": 0.0, "superconducting_temperature_at_other_mu_star_K": {"0.10": 0, "0.16": 0}, "superconducting_temperature_anisotropic_K": 0.0, "sommerfeld_coefficient_with_phonon_enhancement_mJ_per_K2_per_mol_of_formula_units": 2.8, "states_of_both_spins_at_fermi_level_per_eV_per_atom": 0.19, "plasma_energy_eV": 2.9, "root_mean_square_fermi_speed_1e6_m_per_s": 0.64, "coupling_weighted_logarithmic_mean_phonon_energy_meV": 17, "coupling_weighted_root_mean_square_phonon_energy_meV": 26, "lambda_times_mean_square_phonon_energy_meV2": 170, "phonon_energy_below_which_half_of_lambda_lies_meV": 21, "highest_phonon_energy_meV": 49}, "ground_state": {"method": "r²SCAN", "program": "dft", "energy_above_hull_meV_per_atom": 12, "magnetic_order": "none"}, "notes_on_the_results": {"notes": ["With an eighth of the points on the mesh for the Fermi surface, λ comes out within 1%. The full mesh's density of states is within 3% of the converged one. The phonons' own mesh wasn't refined. At q = (0.5, 0, 0.5) in the reciprocal axes of the cell that is given, where a distortion would double the primitive cell, the phonons are merely interpolated, so an instability there could be missed.", "The remaining notes are on the crystal's structure and ground state.", "The crystal lies 12 meV per atom above another structure of this formula, a measured one (COD 4308097) in space group Pnma."]}, "run_times": {"this_property": ["r²SCAN single point, 2 runs (5 atoms): 5 s (72 k-points) and 9 s (800 k-points) on 4 vCPUs (AMD EPYC).", "r²SCAN relaxation, 2 runs (5 atoms): 12 s (400 k-points, 6 steps) and 13 s (800 k-points, 5 steps) on 4 vCPUs (AMD EPYC).", "r²SCAN DFPT electron–phonon coupling with its ground state, Boltzmann resistivity and Eliashberg equations (5 atoms, 432 k-points, 16-point q-mesh, 16,000-point fine k- and q-mesh): 42 min on 16 vCPUs (AMD EPYC).", "Together these used 11 vCPU-hours."]}}